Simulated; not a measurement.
{"formula": "Sb", "space_group": "Pmma", "property": "optical response and colour of a metal", "method": {"name": "r²SCAN+rVV10", "program": "dft", "known_error": "In our tests on 21 metals, its reflectance near 633 nm missed the measured one by 4 percentage points in the median, but by 19 to 28 in copper, TiN and AuAl₂, and in an earlier test by 38 in VN."}, "notes": ["The spectrum is that of independent particles, without local fields or spin–orbit coupling. The free electrons' damping isn't calculated, but taken as 0.1 eV. The transitions between bands are smeared by 0.1 eV, and their lifetimes, which would smooth peaks and dips, are left out.", "A reflectance is a flat surface's at normal incidence, and the colour is that of its mirror reflection in daylight. They and ε are means over polarisations. The film is free-standing and has that mean ε, and the sunlight is AM1.5G. The sphere is far smaller than the wavelength, and a value for a range is a mean over photon energy.", "The lowest plasmon is taken as the first energy at which ε₁ rises through zero with an ε₂ under 2, or under 5 if that zero is sharp. The strongest peak of energy loss can lie far higher."], "caution": "The crystal's structure or ground state is in some doubt; see the notes after the results.", "structure": {"cell": {"a": 4.326, "b": 9.251, "c": 4.473}, "sites": [["Sb", "2e", 0.25, 0, 0.2196], ["Sb", "4k", 0.25, 0.3302, 0.2781]], "relaxed_in": "r²SCAN+rVV10", "starting_structure": "a calculated one from the Alexandria database"}, "values": {"unscreened_plasma_energy_of_free_electrons_eV": 6.63, "least_unscreened_plasma_energy_over_polarisations_eV": 3.66, "polarisation_of_plasmon_and_onset": "along b", "lowest_plasmon_eV": 5.37, "interband_onset_eV": null, "reflectance_percent": {"450 nm": 86, "550 nm": 85, "633 nm": 85, "650 nm": 85}, "permittivity_at_633_nm": {"ε1": -37, "ε2": 28}, "interband_ε2": {"0.5 eV": 119, "0.75 eV": 72, "1 eV": 61, "1.25 eV": 59, "1.5 eV": 63, "2 eV": 25, "3 eV": 5.8, "5 eV": 2.5}, "plasmonic_quality_−ε1/ε2_at_633_nm": 1.3, "colour_CIELAB": {"L*": 94, "a*": 0, "b*": -1, "C*": 1}, "sunlight_absorbed_by_an_opaque_piece_percent": 17, "daylight_through_a_10_nm_film_percent": 13, "width_of_hyperbolic_range_eV": 0.0, "absorption_of_a_small_sphere_in_water_um2_per_um3": {"400 to 700 nm": 5.3, "700 to 1350 nm": 1.4}, "mean_interband_ε2_from_800_to_2500_nm": 70}, "ground_state": {"method": "r²SCAN+rVV10", "program": "dft", "energy_above_hull_meV_per_atom": 39, "magnetic_order": "none"}, "notes_on_the_results": {"notes": ["The free electrons' plasma energy is 6.63 eV (4.7 along a, 9.8 along b and 3.7 along c). The plasmon is given for light polarised along b, where the crystal conducts best. With the transitions between bands, the lowest plasmon lies at 5.37 eV, where that polarisation's ε₁ rises through zero and ε₂, with the free electrons' part, is 2.4. With such a loss a zero counts only if its width is under a fifth of its energy, and this one's width is 0.98 eV. By axis, the lowest plasmons are: none under 8 eV (a zero at 5.22 eV is too damped) along a, 5.37 eV along b and none under 8 eV (a zero at 0.34 eV is too damped) along c.", "Up to 8 eV, the mean ε₂ of the transitions between bands has a local peak of 5.9 at 5.8 eV. For light polarised along b, the ε₂ of the transitions between bands is already over 1 at 0.3 eV, the lowest energy that is looked at, so no onset is given. A clear window, in which it stays under 1 just above the plasmon, is looked for only where the plasmon lies under 5 eV.", "At 633 nm, by axis, ε is −38 + 31i along a, −35 + 11i along b and −37 + 42i along c. Depending on the polarisation, it reflects 83% along a, 91% along b and 80% along c, a contrast of 10 points by the unrounded values.", "Between 0.5 and 5 eV, a small sphere of it in water absorbs with its most prominent peak at 4.58 eV, where its cross-section for each volume is 235 μm² per μm³ and ε is −3.3 + 1.6i for the polarisation that absorbs most. The sphere's plasmon needs ε₁ near −3.5 and a small ε₂.", "From 0.35 eV to 1.47 eV, ε₁ is negative for one polarisation and positive for another, and that is the widest of several such stretches. But to count as hyperbolic it has to be larger in size than ε₂ in both, and no such range is 0.05 eV wide. Within that stretch it comes nearest at 0.88 eV, where ε is −15 + 93i along a, −143 + 45i along b and 29 + 68i along c.", "The remaining notes are on the crystal's structure and ground state.", "The crystal's relaxation began in space group Pmmn with 12 atoms in the primitive cell, and ended within 0.03 Å of the higher symmetry of space group Pmma.", "Another structure of this formula, a measured one (COD 9009655) in space group R-3m, whose strongest bonds, judged by their lengths, form layers, lies 38 meV per atom below the crystal."]}, "run_times": {"this_property": ["r²SCAN+rVV10 single point with independent-particle optics (6 atoms, 360 k-points, 180-point k-mesh for the optics, 95 bands, k·p interpolation between the k-points): 90 s on 4 vCPUs (AMD EPYC)."]}}